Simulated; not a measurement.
{"formula": "Pb2Pd(SeO3)2Cl2", "space_group": "P2_1/c", "property": "spin–orbit splittings at the band edges", "method": {"name": "r²SCAN with spin–orbit coupling", "program": "dft", "known_error": "In our tests on 11 semiconductors with no atom heavier than tellurium, r²SCAN's split-off energies were typically 5% under the measured ones (in Carrier and Wei, arXiv:cond-mat/0403409), while its gaps are usually too narrow, and its spin splittings have had only one test against measurement (Sakano et al., arXiv:1205.3005)."}, "notes": ["The bands, and so the gap, were made self-consistent with spin–orbit coupling, with no atom moved.", "The crystal has an inversion, which with time reversal keeps every level twofold, so no band's spins are split.", "Coordinates of k are in the reciprocal axes of the conventional cell.", "The remaining notes are on the crystal's structure and ground state.", "In our tests on compounds of Rh, Ir, Pd, Pt or Au with oxygen or a halogen, the gap in r²SCAN was typically 30 to 50% narrower than HSE06's, which may itself be too wide."], "structure": {"cell": {"a": 8.354, "b": 5.285, "c": 13.144, "beta": 124.04}, "sites": [["Pb", "4e", 0.3365, 0.0591, 0.8063], ["Pd", "2a", 0, 0, 0], ["Se", "4e", 0.2894, 0.0371, 0.5258], ["Cl", "4e", 0.0593, 0.5844, 0.6903], ["O", "4e", 0.1723, 0.2003, 0.5807], ["O", "4e", 0.4309, 0.2348, 0.0242], ["O", "4e", 0.4391, 0.6152, 0.1621]], "relaxed_in": "r²SCAN", "starting_structure": "a calculated one from the Materials Project"}, "values": {"r²SCAN_gap_without_the_coupling_eV": 1.85, "r²SCAN_gap_with_the_coupling_eV": 1.8, "valence_top_at": "zone-boundary point k = (0.5, 0, 0)", "conduction_bottom_at": "Γ", "valence_spin_splitting_meV": 0, "valence_spin_splitting_coefficient_α_eV_Å": 0, "conduction_spin_splitting_meV": 0, "conduction_spin_splitting_coefficient_α_eV_Å": 0}, "measured": ["Measured: band gap 1.96 eV (powder, diffuse reflectance absorption edge)."], "ground_state": {"method": "r²SCAN", "program": "dft", "energy_above_hull_meV_per_atom": 0, "magnetic_order": "none"}, "notes_on_the_results": {"notes": ["Without the coupling, neither edge is a threefold level that lies clear of the other bands, so no split-off energy is given."]}, "run_times": {"this_property": ["r²SCAN+SOC single point with band energies (26 atoms, 24 k-points, with a search for the band edges over many further k-points): 34 s on 16 vCPUs (AMD EPYC)."]}}